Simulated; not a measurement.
{"formula": "Na3InSb2", "space_group": "P2_1/c", "property": "Mössbauer parameters", "of": {"nucleus": "121Sb"}, "method": {"name": "r²SCAN+rVV10", "program": "dft", "known_error": "In our tests its isomer shifts missed 16 measured ones by 0.5 mm/s on average, and its quadrupole couplings missed 83 measured ones of various elements, three of them Sb's, by 10% in the median."}, "notes": ["The parameters are for atoms at rest. Velocities are for the γ ray of 37.13 keV. The coupling is eQVzz, for the ground level's tabulated quadrupole moment Q of −543 mb (Stone, IAEA, INDC(NDS)-0833, 2021). A site's number counts its element's sites in the structure's order.", "The isomer shift is against InSb, from the density at the nucleus by a straight line that is fitted to the measured shifts of 16 sites. In our tests that line put InSb itself at +0.47 mm/s, and not at zero. How well it ranks similar crystals hasn't been tested.", "Spin–orbit coupling is left out, which can move the gradients at and beside In and Sb. In our tests it moved some heavy elements' by next to nothing, and Bi's in Bi₂Se₃ by over half.", "Where the asymmetry is near 1, the signs and Vzz's axis say little.", "The remaining notes are on the crystal's structure and ground state.", "Without spin–orbit coupling, a narrow gap in r²SCAN+rVV10 of a compound of Sb, Te, Hg or Tl can be too wide as well as too narrow.", "With spin–orbit coupling a gap in r²SCAN+rVV10 is usually too narrow, so it needn't be nearer the real one than the gap without."], "caution": "Some of these results are doubtful; see the notes after them.", "values": {"sites": {"Sb1": {"isomer_shift_mm_per_s": 0.51, "quadrupole_coupling_mm_per_s": 9.77, "Vzz_1e21_V_per_m2": 22.3, "asymmetry": 0.99}, "Sb2": {"isomer_shift_mm_per_s": 0.62, "quadrupole_coupling_mm_per_s": -10.51, "Vzz_1e21_V_per_m2": 24.0, "asymmetry": 0.85, "Vzz_axis": "at 29° to its shortest bond (to In)"}, "Sb3": {"isomer_shift_mm_per_s": 0.52, "quadrupole_coupling_mm_per_s": 9.38, "Vzz_1e21_V_per_m2": -21.4, "asymmetry": 0.27, "Vzz_axis": "at 87° to its shortest bond (to In)"}, "Sb4": {"isomer_shift_mm_per_s": 0.39, "quadrupole_coupling_mm_per_s": 10.04, "Vzz_1e21_V_per_m2": -22.9, "asymmetry": 0.58, "Vzz_axis": "at 89° to its shortest bond (to In)"}}, "mean_isomer_shift_mm_per_s": 0.51}, "structure": {"cell": {"a": 10.286, "b": 7.907, "c": 16.587, "beta": 92.92}, "sites": [["Na", "4e", 0.0626, 0.0104, 0.3935], ["Na", "4e", 0.1163, 0.1527, 0.047], ["Na", "4e", 0.1769, 0.5126, 0.3628], ["Na", "4e", 0.3131, 0.0294, 0.6473], ["Na", "4e", 0.3708, 0.1531, 0.2974], ["Na", "4e", 0.4295, 0.5313, 0.6081], ["In", "4e", 0.1399, 0.6471, 0.7079], ["In", "4e", 0.375, 0.6379, 0.9573], ["Sb", "4e", 0.093, 0.2201, 0.2261], ["Sb", "4e", 0.1496, 0.7388, 0.538], ["Sb", "4e", 0.3716, 0.2287, 0.4773], ["Sb", "4e", 0.3803, 0.7428, 0.7908]], "relaxed_in": "r²SCAN+rVV10", "starting_structure": "a measured one from the Crystallography Open Database"}, "ground_state": {"method": "r²SCAN+rVV10", "program": "dft", "energy_above_hull_meV_per_atom": 0, "magnetic_order": "none"}, "notes_on_the_results": {"notes": ["At Sb1 the asymmetry is so near 1 that the quadrupole coupling and Vzz have no sign.", "By Löwdin's projections, Sb1's valence shell holds 1.63 s and 4.19 p electrons, of which the p orbital along the axis of Vzz holds 1.14 electrons, and the two across it 1.52 each on average; Sb2's valence shell holds 1.62 s and 4.22 p electrons, of which the p orbital along the axis of Vzz holds 1.14 electrons, and the two across it 1.54 each on average; Sb4's valence shell holds 1.63 s and 4.15 p electrons, of which the p orbital along the axis of Vzz holds 1.63 electrons, and the two across it 1.26 each on average. These counts move charge from anions to cations, so they compare only between sites with like neighbours, and to about 0.03 electron. In our tests such counts followed large changes of a gradient, but not always those of about 10%. In a few test crystals an s electron was worth about −19 mm/s of shift, and a p electron +1.", "The remaining notes are on the crystal's structure and ground state.", "The ground state's band edges weren't searched for again with spin–orbit coupling, so its gap with that may be too wide."]}, "run_times": {"this_property": ["r²SCAN+rVV10 single point with electric field gradients (48 atoms, 36 k-points): 48 s on 16 vCPUs (Intel Xeon).", "r²SCAN+rVV10 single point (48 atoms, 36 k-points): 81 s on 16 vCPUs (Intel Xeon).", "Together these used 34 vCPU-minutes."]}}